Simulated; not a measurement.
{"formula": "CaMgCoF6", "space_group": "P-31c", "property": "phonon spectrum", "method": {"name": "harmonic phonons by finite displacements in r²SCAN+U", "program": "The DFT code for the forces and phonopy 4.13 for the interpolation, with our own scripts for the force constants and sums", "known_error": "In our tests of r²SCAN on magnetic insulators, mostly with a U, the highest optical frequency at Γ, without any longitudinal shift, was typically 1% from the measured one and at worst 35% (17 crystals), and the entropy, which lacks the spins' part, up to 22% too low (4)."}, "notes": ["The force constants are from frozen waves at 4 distinct wavevectors, on a superlattice that is at least 10 Å across.", "The LO–TO splitting is from Born charges and ε∞ found by perturbation theory with PBEsol+U, on the crystal as relaxed in PBEsol+U, with a U of 3.32 eV on Co, so the longitudinal modes and the highest frequency are less sure than the rest.", "The optical frequencies at Γ are without the shift of the longitudinal modes.", "The sums over the modes are given whether or not the crystal survives to each temperature, and leave out anharmonicity, thermal expansion and the spins' part.", "An instability between the calculated wavevectors could be missed, as could a weak one to a uniform strain.", "The Debye temperature is that of a Debye spectrum with the same mean frequency, and can lie far from the usual one, which rests on the sound waves.", "The dispersion's lines are in the reciprocal axes of the conventional cell, and run from Γ up to the wave that doubles the primitive cell. A point with * is interpolated, which is least sure for the lowest branches, and can make a real mode imaginary. At ζ = 0 the longitudinal modes have their shift for that direction.", "The remaining notes are on the crystal's structure and ground state.", "In our tests on five chlorides and bromides, the gap in r²SCAN with a U was up to 1.5 eV too narrow. We have tested no fluoride, whose gap may be several eV too narrow.", "r²SCAN+U can choose the wrong magnetic order, or give one to a crystal that really has none."], "caution": "The crystal's structure or ground state is in some doubt; see the notes after the results.", "values": {"has_imaginary_modes": false, "highest_frequency_cm-1": 550, "optical_frequencies_at_gamma_cm-1": [100, 100, 112, 123, 123, 128, 152, 157, 157, 165, 185, 185, 197, 197, 227, 229, 229, 232, 232, 242, 253, 258, 286, 286, 293, 293, 308, 308, 310, 322, 322, 328, 328, 340, 340, 356, 365, 390, 390, 390, 390, 395, 403, 418, 452, 452, 452, 452, 461, 489, 525], "highest_longitudinal_frequency_at_gamma_cm-1": 550, "frequencies_at_zone_boundary_cm-1": {"M": [60, 77, 83, 98, 109, 131, 131, 135, 138, 153, 154, 157, 159, 165, 168, 189, 190, 203, 207, 210, 228, 237, 246, 246, 257, 267, 290, 291, 294, 294, 303, 319, 322, 324, 346, 347, 349, 358, 365, 368, 398, 400, 400, 405, 429, 429, 430, 443, 454, 456, 458, 471, 501, 523], "A": [62, 62, 62, 62, 81, 81, 142, 142, 142, 142, 153, 153, 195, 195, 197, 197, 197, 197, 227, 227, 227, 227, 241, 241, 289, 289, 289, 289, 301, 301, 315, 315, 315, 315, 335, 335, 335, 335, 368, 368, 390, 390, 390, 390, 399, 399, 452, 452, 452, 452, 473, 473, 536, 536], "L": [80, 80, 93, 93, 106, 106, 136, 136, 150, 150, 152, 152, 166, 166, 180, 180, 192, 192, 202, 202, 234, 234, 237, 237, 283, 283, 287, 287, 304, 304, 308, 308, 316, 316, 344, 344, 353, 353, 365, 365, 391, 391, 415, 415, 423, 423, 437, 437, 456, 456, 467, 467, 510, 510]}, "dispersion_cm-1": {"(ζ, 0, 0)": {"ζ = 0": [0, 0, 0, 100, 100, 112, 123, 123, 128, 152, 157, 157, 165, 185, 185, 197, 220, 227, 229, 229, 232, 236, 242, 253, 258, 286, 286, 293, 293, 308, 308, 310, 322, 328, 328, 328, 340, 341, 356, 365, 389, 390, 390, 395, 403, 418, 438, 452, 452, 452, 461, 489, 525, 550], "ζ = 1/4*": [50, 69, 82, 94, 105, 112, 128, 131, 132, 136, 150, 159, 161, 180, 180, 192, 196, 204, 215, 223, 230, 233, 249, 251, 282, 286, 288, 293, 295, 300, 303, 308, 309, 323, 335, 338, 342, 348, 362, 372, 391, 392, 394, 414, 417, 423, 429, 452, 453, 455, 466, 486, 495, 541], "ζ = 1/2": [60, 77, 83, 98, 109, 131, 131, 135, 138, 153, 154, 157, 159, 165, 168, 189, 190, 203, 207, 210, 228, 237, 246, 246, 257, 267, 290, 291, 294, 294, 303, 319, 322, 324, 346, 347, 349, 358, 365, 368, 398, 400, 400, 405, 429, 429, 430, 443, 454, 456, 458, 471, 501, 523]}, "(ζ, ζ, 0)": {"ζ = 0": [0, 0, 0, 100, 100, 112, 123, 123, 128, 152, 157, 157, 165, 185, 185, 197, 220, 227, 229, 229, 232, 236, 242, 253, 258, 286, 286, 293, 293, 308, 308, 310, 322, 328, 328, 328, 340, 341, 356, 365, 389, 390, 390, 395, 403, 418, 438, 452, 452, 452, 461, 489, 525, 550], "ζ = 1/3*": [89, 89, 103, 103, 117, 118, 120, 120, 128, 128, 134, 140, 166, 181, 181, 197, 197, 205, 205, 205, 241, 241, 241, 244, 271, 271, 272, 272, 299, 300, 300, 324, 324, 335, 335, 339, 355, 355, 370, 383, 391, 396, 396, 418, 418, 420, 441, 441, 447, 447, 475, 490, 490, 512], "ζ = 1/2": [60, 77, 83, 98, 109, 131, 131, 135, 138, 153, 154, 157, 159, 165, 168, 189, 190, 203, 207, 210, 228, 237, 246, 246, 257, 267, 290, 291, 294, 294, 303, 319, 322, 324, 346, 347, 349, 358, 365, 368, 398, 400, 400, 405, 429, 429, 430, 443, 454, 456, 458, 471, 501, 523]}, "(0, 0, ζ)": {"ζ = 0": [0, 0, 0, 100, 100, 112, 123, 123, 152, 156, 157, 157, 172, 185, 185, 197, 197, 227, 229, 229, 232, 232, 242, 253, 258, 286, 286, 293, 293, 308, 308, 321, 322, 322, 328, 328, 340, 340, 365, 372, 389, 389, 390, 390, 395, 403, 452, 452, 452, 452, 461, 489, 525, 538], "ζ = 1/4*": [32, 32, 44, 88, 88, 105, 130, 130, 151, 152, 152, 156, 177, 189, 189, 198, 198, 220, 228, 228, 230, 230, 232, 249, 279, 287, 287, 292, 292, 310, 310, 316, 319, 319, 331, 331, 339, 339, 366, 370, 390, 390, 390, 390, 396, 402, 452, 452, 452, 452, 464, 483, 530, 538], "ζ = 1/2": [62, 62, 62, 62, 81, 81, 142, 142, 142, 142, 153, 153, 195, 195, 197, 197, 197, 197, 227, 227, 227, 227, 241, 241, 289, 289, 289, 289, 301, 301, 315, 315, 315, 315, 335, 335, 335, 335, 368, 368, 390, 390, 390, 390, 399, 399, 452, 452, 452, 452, 473, 473, 536, 536]}}, "density_of_states": {"bin_width_cm-1": 40, "percent_of_modes": [0, 3, 7, 12, 9, 9, 7, 12, 10, 9, 8, 9, 3, 1]}, "mean_frequency_cm-1": 281, "mean_frequency_by_element_cm-1": {"Ca": 227, "Mg": 352, "Co": 222, "F": 288}, "debye_temperature_of_the_mean_frequency_K": 539, "widest_gap_cm-1": 0, "zero_point_energy_meV_per_atom": 52.2, "vibrational_free_energy_meV_per_atom": {"50 K": 52, "100 K": 50, "200 K": 40, "298 K": 21, "600 K": -77, "1000 K": -264}, "vibrational_entropy_J_per_K_mol_atoms": {"50 K": 1.3, "100 K": 5.4, "200 K": 14.8, "298 K": 22.6, "600 K": 38.5, "1000 K": 50.8}, "isochoric_heat_capacity_J_per_K_mol_atoms": {"50 K": 3.1, "100 K": 9.3, "200 K": 17.7, "298 K": 21.1, "600 K": 23.9, "1000 K": 24.5}, "isochoric_specific_heat_at_298_K_J_per_g_K": 0.799, "mean_on_site_force_constant_N_per_m": {"Ca": 143, "Mg": 204, "Co": 223, "F": 109}, "rms_displacement_along_one_axis_at_298_K_Å": {"Ca": 0.087, "Mg": 0.088, "Co": 0.087, "F": 0.109}, "rms_displacement_along_one_axis_at_0_K_Å": {"Ca": 0.048, "Mg": 0.051, "Co": 0.043, "F": 0.063}, "rms_displacement_by_axis_at_298_K_Å": {"Ca": {"c": 0.08, "perpendicular to c": 0.09}, "Mg": {"c": 0.099, "perpendicular to c": 0.082}, "Co": {"c": 0.103, "perpendicular to c": 0.079}, "F": {"c": 0.116, "perpendicular to c": 0.105}}}, "structure": {"cell": {"a": 5.242, "c": 9.667}, "sites": [["Ca", "2b", 0, 0, 0], ["Mg", "2c", "1/3", "2/3", 0.25], ["Co", "2d", "2/3", "1/3", 0.25], ["F", "12i", 0.0085, 0.3553, 0.1389]], "relaxed_in": "r²SCAN+U (U = 2.3 eV on Co)", "starting_structure": "a calculated one from the Alexandria database"}, "ground_state": {"method": "r²SCAN+U", "program": "dft", "energy_above_hull_meV_per_atom": 26, "magnetic_order": "ferromagnetic", "kind_of_order_is_decided_in_this_method": false}, "notes_on_the_results": {"notes": ["The zone's boundary is listed only where a wave doubles the cell. The softest mode there has 35% of its kinetic energy on Co, 30% on Ca and 29% on F. Ca moves furthest.", "The spectrum has no gap wider than 6 cm⁻¹.", "The forces are those of its calculated ferromagnetic order at 0 K.", "The remaining notes are on the crystal's structure and ground state.", "The magnetic order is undecided, since the lowest states are too close to rank with confidence."]}, "run_times": {"this_property": ["r²SCAN+U single point (18 atoms, 96 k-points, spin-polarised): 25 s on 4 vCPUs (AMD EPYC).", "r²SCAN+U single point, 47 runs (spin-polarised): from 25 s (18 atoms, 96 k-points) to 89 s (36 atoms, 48 k-points) on 16 vCPUs (AMD EPYC), summing to 43 min.", "PBEsol+U single point, 5 runs (18 atoms, spin-polarised): from 8 s (32 k-points, light settings) to 24 s (196 k-points) on 4 vCPUs (AMD EPYC), summing to 62 s.", "PBEsol+U search for the lowest filling of the orbitals, 2 runs (18 atoms, 12 k-points, spin-polarised, light settings): 5 to 42 s each on 4 vCPUs (AMD EPYC).", "PBEsol+U relaxation (18 atoms, 48 k-points, spin-polarised, 4 steps): 16 s on 4 vCPUs (AMD EPYC).", "PBEsol+U single point with band energies (18 atoms, 196 k-points, bands at 53 k-points, spin-polarised): 14 s on 16 vCPUs (AMD EPYC).", "PBEsol+U single point with band energies (18 atoms, 196 k-points, bands at 9 k-points, spin-polarised): 25 s on 4 vCPUs (AMD EPYC).", "PBEsol+U DFPT permittivity and Born charges with their ground state (18 atoms, 48 k-points, spin-polarised): 1.8 min on 16 vCPUs (AMD EPYC).", "phonopy, phonon spectrum and thermal properties from given force constants (18 atoms): 5 s on 4 vCPUs (AMD EPYC).", "phonopy, phonon density of states from given force constants (18 atoms): 3 s on 4 vCPUs (AMD EPYC).", "phonopy, phonon dispersion from given force constants (18 atoms): 2 s on 4 vCPUs (AMD EPYC).", "Together these used 12 vCPU-hours."]}}